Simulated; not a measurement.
{"formula": "Sr4Mn3O10", "space_group": "Cmce", "property": "electronic permittivity and Born charges", "method": {"name": "HSE06 perturbation theory, with the ions held, on the structure from r²SCAN+U (U = 1.7 eV on Mn), in its magnetic order", "program": "dft", "known_error": "In our tests of HSE06 on 15 magnetic insulators, beside four in which it gave no value or didn't finish, the electronic permittivity was typically 6% from the measured one, and no crystal's mean error was much over 10%, except in two compounds of Eu, whose values were 20 and 51% too high."}, "notes": ["The indices and the reflectance, at normal incidence, hold well below the gap and above the vibrations, and the polarisability is by Clausius and Mossotti's relation. A single permittivity is a mean over directions, and the single index and the reflectance follow from the mean electronic permittivity. The principal indices are listed lowest first, and the birefringence is their spread.", "Tensors have x along a and y in the plane of a and b, and a Born tensor is that of the atom at its site's listed position, with a row for each direction of the field. An element's sites are numbered in the structure's order.", "The structure's stability wasn't tested in HSE06.", "The remaining notes are on the crystal's structure and ground state.", "In our tests on oxides, the gap in r²SCAN with a U missed measured ones by 0.5 eV on average, and was about as often too wide as too narrow.", "r²SCAN+U can choose the wrong magnetic order, or give one to a crystal that really has none."], "caution": "The crystal's structure or ground state is in some doubt; see the notes after the results.", "values": {"electronic_permittivity": 4.54, "refractive_index": 2.13, "principal_refractive_indices": [2.059, 2.124, 2.205], "birefringence": 0.146, "reflectance_below_the_gap": 0.13, "electronic_polarisability_Å3_per_formula_unit": 27.6, "electronic_permittivity_tensor": [[4.24, 0, 0], [0, 4.51, 0], [0, 0, 4.86]], "born_charges_e": [{"site": "Sr1", "mean": 2.74, "tensor": [[2.83, 0, 0], [0, 2.79, 0.03], [0, 0.29, 2.61]]}, {"site": "Sr2", "mean": 2.67, "tensor": [[2.59, 0, 0], [0, 3.03, 0.71], [0, 0.47, 2.38]]}, {"site": "Mn1", "mean": 3.41, "tensor": [[2.06, 0, 0], [0, 3.51, -0.81], [0, -2.1, 4.66]]}, {"site": "Mn2", "mean": 4.36, "tensor": [[4.27, 0, 0], [0, 3.73, -0.56], [0, -0.76, 5.07]]}, {"site": "O1", "mean": -2.66, "tensor": [[-3.47, 0, 1.95], [0, -1.11, 0], [2.16, 0, -3.4]]}, {"site": "O2", "mean": -2.31, "tensor": [[-1.34, 0, 0], [0, -2.61, -0.24], [0, 0.14, -2.98]]}, {"site": "O3", "mean": -2.23, "tensor": [[-1.56, 0, 0], [0, -3.67, 0.06], [0, -0.04, -1.45]]}, {"site": "O4", "mean": -2.14, "tensor": [[-2.17, -0.38, -0.28], [-0.51, -1.96, 0.26], [-0.17, 0.85, -2.29]]}]}, "structure": {"cell": {"a": 5.477, "b": 12.416, "c": 12.588}, "sites": [["Sr", "8f", 0, 0.0319, 0.358], ["Sr", "8f", 0, 0.2389, 0.1144], ["Mn", "4a", 0, 0, 0], ["Mn", "8f", 0, 0.1297, 0.8477], ["O", "8e", 0.25, 0.3825, 0.25], ["O", "8f", 0, 0.0364, 0.1461], ["O", "8f", 0, 0.2258, 0.3457], ["O", "16g", 0.2285, 0.1087, 0.9634]], "relaxed_in": "r²SCAN+U (U = 1.7 eV on Mn)", "starting_structure": "a measured one from the Crystallography Open Database"}, "ground_state": {"method": "r²SCAN+U", "program": "dft", "energy_above_hull_meV_per_atom": 4, "magnetic_order": "antiferromagnetic"}, "notes_on_the_results": {"notes": ["The remaining notes are on the crystal's structure and ground state.", "In rougher runs, whose k-points may differ, another magnetic order has nearly the lowest one's energy, and a gap in r²SCAN+U that is about 0.5 eV narrower."]}, "run_times": {"this_property": ["HSE06 single point (34 atoms, 12 k-points, spin-polarised): 71 s on 16 vCPUs (AMD EPYC).", "HSE06 DFPT permittivity and Born charges with their ground state (34 atoms, 12 k-points, spin-polarised): 33 min on 32 vCPUs (AMD EPYC).", "Together these used 18 vCPU-hours."]}}